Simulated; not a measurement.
{"subject": "A step of wet etching: the Si–N bond of Si(NH₂)₃–NHBH₂, attacked in water by HF₂⁻, with 3 further water molecules", "context": "The cluster is a free molecule that stands for one site of SiBN, with no lattice to hold it. The etchant is met in buffered and dilute HF. Clusters and etchants are crossed systematically, so this needn't be a workable etch, and one step's rate isn't a film's etch rate.", "cluster_smiles": "B[NH:2][Si:1](N)(N)N", "etchant_smiles": "[F-:3].F", "numbered_atoms": "1 is the centre, 2 leaves it, and 3 or an atom like it attacks. Protons on N, O, S and halogens are free to move, so the names are of the starting forms.", "total_charge": -1, "method": {"search": "A learned potential (OrbMol-v2), with a correction for the solvent that we fitted to DFT, searched at random for the complexes, intermediates and saddles, with protons passing directly or by way of the other molecules. It kept only paths on which the named etchant breaks the named bond, though a water may bind the centre too, and which leave the cluster's other bonds whole. So an attack by another of the molecules, on another bond or on a capping group may be faster. Most of that search ran on a quicker network that we taught to copy the potential, which then refined the lowest. All structures are closed shells, so no path by way of radicals, or of the solid's own electrons and holes, was searched.", "structures_and_vibrations": "B3LYP-D4 in PySCF, in a C-PCM continuum of water with SMD's radii (but at least 2 Å for metals), then converged the lowest candidates, followed each saddle downhill to both its ends by relaxations in short steps, and gave the vibrations, by differences of its forces. Its basis is def2-SVP on H to F, and def2-TZVP on heavier atoms without the main groups' f functions, with diffuse functions on N, chalcogens and halogens. Every structure, vibration and energy here is from DFT or beyond. ", "energies": "Final energies are single points by PySCF, in the def2-TZVPD basis with density fitting, in SMD's continuum of water at 25 °C, with SMD18's radii for Br and I and at least 2 Å for each metal. Elements past Kr have def2's scalar-relativistic core potentials, and there is no other relativity, no spin–orbit coupling and no counterpoise correction. The second continuum is C-PCM, with 1.2 times the van der Waals radii (1.32 Å for H, and at least 2.4 Å for metals) and no surface tensions. The values in a vacuum are on the same structures. There most ions with two or more negative charges don't bind their last electrons, which only the basis holds in. CCSD(T) is a composite estimate of its basis limit in a vacuum, with ωB97M-V's solvation energy added: Hartree–Fock in quadruple zeta, MP2's correlation extrapolated from triple and quadruple zeta (both by PySCF), and Psi4's DLPNO-CCSD(T) less its local MP2 in triple zeta, with its normal cut-offs, but for a tight one on pairs and looser ones on triples. The bases are jun-cc-pV(n+d)Z for H, B to F and Al to Cl, cc-pwCVnZ for the d block, and aug-cc-pwCVnZ less its highest diffuse shell for the heavier p block, with core potentials from Cu on. The d block's outer cores and the heavier p block's d shells are correlated, and other cores are frozen. On 14 small reactions of ours, the local approximation was 0.014 eV (0.6% of their mean size) from canonical CCSD(T) on average, and at most 0.04 eV (3%), and bound every complex a little too weakly.", "charges_and_bond_orders": "Charges, Wiberg's bond orders (both in intrinsic atomic orbitals) and frontier levels are ωB97M-V's in SMD. Atoms are numbered by their lines in that point's own structure, and angles are in degrees.", "free_energies": "A free energy adds to each method's energy the zero-point and thermal terms of a rigid rotor and harmonic oscillator, with Grimme's free-rotor entropy for soft modes, at 1 mol/L. Each state is the lowest arrangement that was found for it, with no symmetry number or entropy of conformers, so values are for one bond. Changes of conformer and of hydrogen bonds, the moves of protons away from an intermediate's centre or within the reactants' and products' complexes, and a metal's uptake of water are all taken to be fast.", "barriers_and_rates": "The barrier is the largest rise in free energy along the path, from the separate reactants, their complex, or any intermediate that is reached before that rise's top. B3LYP-D4, with estimated thermal terms, judges which minima off the path are so reached. But where such a minimum seemed deep enough to raise the barrier, and its way in lay within about 30 kJ/mol of that top, ωB97M-V at 25 °C settles it for all methods. Every method's barrier is along the path that is lowest by ωB97M-V, which needn't be its own lowest. Rates are Eyring's, with no tunnelling or recrossing. The continuum is that of pure water at 25 °C at every temperature, which is a rough stand-in for a hot or concentrated bath, and its own entropy is counted in the energy. Bringing molecules together costs a gas's entropy here, so a barrier from the separate reactants probably grows too fast with temperature, by roughly 15 kJ/mol in 100 K, and these rates give no reliable activation energy."}, "known_errors": "These calculations missed their check against measurements, in every method. On 31 measured rates of molecules in water, ωB97M-V's barriers are 13 kJ/mol (17%) off on average, which is over a hundredfold in rate. It orders 49 of 53 clearly different pairs of molecules' rates rightly, but its differences are about as far off as the measured ones are large. Against 19 etch rates of Si, Ge and their compounds, each taken as one site's barrier, it's 27 kJ/mol (30%) off, and orders only 16 of 21 clear pairs rightly, so it doesn't predict selectivities. Its 22 activation energies are 30 kJ/mol (51%) too low on average. No molecule tested an oxidation, fluoride's attack on Si, or any bond of Si or Ge but Si–O, and nothing tested HfO₂, ZrO₂, a low-k film or any III–V compound but AlN. For Si–N bonds, ωB97M-V's barriers are 38 kJ/mol (40%) too low on average against six etch rates of silicon nitride, and they wrongly make it faster than silica in dilute HF. In our own tests, three new searches in place of the one, with an earlier and less thorough way of following them up, moved 102 barriers by 4 kJ/mol (6%) on average, 13 of them by over 10, and by at most 26. Converging and vibrating the structures again in a triple-zeta basis on every atom moved 21 smaller cases' barriers by 1.2 kJ/mol (1.4%) on average, and by at most 4. The forces leave out the grid's response. Adding it, on a finer grid, moved 34 structures' free energies by 0.3 kJ/mol on average (0.4% of a typical barrier), and by at most 3.", "separate_reactants": {"about": "The zero of every level is the cluster alone at 1 mol/L, and the etchant together with its waters at 1 mol/L, each in the continuum. The etchant's waters are arranged as in a further search, for forms with fewer hydrogen bonds, whose softer vibrations lower the free energy. ", "cluster": {"centre": "Si3", "centre's_charge": 1.75, "centre's_neighbours": [{"atoms": "Si3–N2", "group": "NH(B), which leaves", "length_ang": 1.76, "bond_order": 0.67, "charge": -0.95, "hydrogen_bonds_accepted": 0}, {"atoms": "Si3–N4", "group": "NH₂", "length_ang": 1.72, "bond_order": 0.81, "charge": -1.06, "hydrogen_bonds_accepted": 0, "angle_from_the_leaving_atom": 102}, {"atoms": "Si3–N5", "group": "NH₂", "length_ang": 1.714, "bond_order": 0.81, "charge": -1.05, "hydrogen_bonds_accepted": 0, "angle_from_the_leaving_atom": 105}, {"atoms": "Si3–N6", "group": "NH₂", "length_ang": 1.712, "bond_order": 0.83, "charge": -1.05, "hydrogen_bonds_accepted": 0, "angle_from_the_leaving_atom": 119}], "highest_filled_eV": -9.312, "lowest_empty_eV": 0.822}, "etchant_with_its_waters": {"molecules": "HF₂⁻ + 3 H₂O", "highest_filled_eV": -11.33, "imaginary_modes_counted_as_real_per_cm": ["52i"]}}, "mechanism": "associative: the centre takes a new group, and the bond breaks afterwards", "lowest_path_found": [{"point": "the reactants' complex", "molecules": "BSiH₁₀N₄⁺ + 2 F⁻ + 3 H₂O", "free_energy_at_25_C_kJ_per_mol": {"ωB97M-V": 33.3, "PBE0-D3(BJ)": 24.9, "r²SCAN-D4": 20.5, "LC-ωPBE-D3(BJ)": 28.8, "ωB97M-V in C-PCM": 48.2}, "energy_without_thermal_terms_by_ωB97M-V_kJ_per_mol": -49.8, "centre": "Si3", "centre's_charge": 1.79, "centre's_neighbours": [{"atoms": "Si3–N2", "group": "NH(B), which leaves", "length_ang": 1.736, "bond_order": 0.72, "charge": -0.96, "hydrogen_bonds_accepted": 0}, {"atoms": "Si3–N4", "group": "NH₂", "length_ang": 1.685, "bond_order": 0.9, "charge": -1.04, "hydrogen_bonds_accepted": 0, "angle_from_the_leaving_atom": 108}, {"atoms": "Si3–N5", "group": "NH₂", "length_ang": 1.709, "bond_order": 0.83, "charge": -1.02, "hydrogen_bonds_accepted": 1, "angle_from_the_leaving_atom": 119}, {"atoms": "Si3–N6", "group": "NH₃", "length_ang": 1.807, "bond_order": 0.6, "charge": -0.83, "hydrogen_bonds_accepted": 0, "angle_from_the_leaving_atom": 104}]}, {"point": "saddle 1", "what": "Between the two ends of its descents, Si3–F7 forms and H21 moves from F7 to F8.", "unstable_mode_per_cm": "86i", "that_mode_mostly_changes": ["Si3–F7"], "free_energy_at_25_C_kJ_per_mol": {"ωB97M-V": 62.1, "PBE0-D3(BJ)": 60.7, "r²SCAN-D4": 54.7, "LC-ωPBE-D3(BJ)": 67.7, "ωB97M-V in C-PCM": 63.4}, "energy_without_thermal_terms_by_ωB97M-V_kJ_per_mol": -13.8, "centre": "Si3", "centre's_charge": 1.73, "centre's_neighbours": [{"atoms": "Si3–N2", "group": "NH(B), which leaves", "length_ang": 1.81, "bond_order": 0.61, "charge": -0.93, "hydrogen_bonds_accepted": 0}, {"atoms": "Si3–N4", "group": "NH₂", "length_ang": 1.744, "bond_order": 0.77, "charge": -1.01, "hydrogen_bonds_accepted": 1, "angle_from_the_leaving_atom": 99}, {"atoms": "Si3–N5", "group": "NH₂", "length_ang": 1.753, "bond_order": 0.75, "charge": -1.0, "hydrogen_bonds_accepted": 1, "angle_from_the_leaving_atom": 96}, {"atoms": "Si3–N6", "group": "NH₂", "length_ang": 1.751, "bond_order": 0.75, "charge": -1.01, "hydrogen_bonds_accepted": 1, "angle_from_the_leaving_atom": 97}, {"atoms": "Si3–F7", "group": "F", "length_ang": 2.081, "bond_order": 0.25, "charge": -0.62, "hydrogen_bonds_accepted": 1, "angle_from_the_leaving_atom": 178}], "other_changing_bonds": [{"atoms": "F7–H21", "length_ang": 1.296, "bond_order": 0.28}, {"atoms": "F8–H21", "length_ang": 1.03, "bond_order": 0.53}]}, {"point": "intermediate 1", "what": "an adduct", "molecules": "BSiH₉N₄F⁻ + HF + 3 H₂O", "free_energy_at_25_C_kJ_per_mol": {"ωB97M-V": 56.7, "PBE0-D3(BJ)": 53.2, "r²SCAN-D4": 48.2, "LC-ωPBE-D3(BJ)": 61.2, "ωB97M-V in C-PCM": 61.3}, "energy_without_thermal_terms_by_ωB97M-V_kJ_per_mol": -23.4, "centre": "Si3", "centre's_charge": 1.74, "centre's_neighbours": [{"atoms": "Si3–N2", "group": "NH(B), which leaves", "length_ang": 1.834, "bond_order": 0.59, "charge": -0.92, "hydrogen_bonds_accepted": 0}, {"atoms": "Si3–N4", "group": "NH₂", "length_ang": 1.755, "bond_order": 0.75, "charge": -0.99, "hydrogen_bonds_accepted": 1, "angle_from_the_leaving_atom": 94}, {"atoms": "Si3–N5", "group": "NH₂", "length_ang": 1.759, "bond_order": 0.73, "charge": -1.0, "hydrogen_bonds_accepted": 1, "angle_from_the_leaving_atom": 96}, {"atoms": "Si3–N6", "group": "NH₂", "length_ang": 1.759, "bond_order": 0.73, "charge": -0.98, "hydrogen_bonds_accepted": 1, "angle_from_the_leaving_atom": 95}, {"atoms": "Si3–F7", "group": "F", "length_ang": 1.935, "bond_order": 0.32, "charge": -0.61, "hydrogen_bonds_accepted": 1, "angle_from_the_leaving_atom": 179}]}, {"point": "saddle 2", "what": "Between the two ends of its descents, Si3–N2 breaks and H21 moves from F8 to N2.", "unstable_mode_per_cm": "617i", "that_mode_mostly_changes": ["N2–H21", "F8–H21"], "free_energy_at_25_C_kJ_per_mol": {"ωB97M-V": 69.9, "PBE0-D3(BJ)": 63.5, "r²SCAN-D4": 54.5, "LC-ωPBE-D3(BJ)": 68.9, "ωB97M-V in C-PCM": 80.4}, "energy_without_thermal_terms_by_ωB97M-V_kJ_per_mol": -1.6, "centre": "Si3", "centre's_charge": 1.76, "centre's_neighbours": [{"atoms": "Si3–N2", "group": "NH(B), which leaves", "length_ang": 1.995, "bond_order": 0.42, "charge": -0.91, "hydrogen_bonds_accepted": 1}, {"atoms": "Si3–N4", "group": "NH₂", "length_ang": 1.761, "bond_order": 0.73, "charge": -0.99, "hydrogen_bonds_accepted": 1, "angle_from_the_leaving_atom": 89}, {"atoms": "Si3–N5", "group": "NH₂", "length_ang": 1.758, "bond_order": 0.73, "charge": -1.0, "hydrogen_bonds_accepted": 1, "angle_from_the_leaving_atom": 89}, {"atoms": "Si3–N6", "group": "NH₂", "length_ang": 1.75, "bond_order": 0.74, "charge": -1.0, "hydrogen_bonds_accepted": 1, "angle_from_the_leaving_atom": 91}, {"atoms": "Si3–F7", "group": "F", "length_ang": 1.737, "bond_order": 0.47, "charge": -0.67, "hydrogen_bonds_accepted": 0, "angle_from_the_leaving_atom": 178}], "other_changing_bonds": [{"atoms": "N2–H21", "length_ang": 1.304, "bond_order": 0.39}, {"atoms": "F8–H21", "length_ang": 1.146, "bond_order": 0.41}]}, {"point": "the products' complex", "molecules": "SiH₆N₃F₂⁻ + BH₄N + 3 H₂O", "free_energy_at_25_C_kJ_per_mol": {"ωB97M-V": -42.7, "PBE0-D3(BJ)": -40.3, "r²SCAN-D4": -52.6, "LC-ωPBE-D3(BJ)": -34.9, "ωB97M-V in C-PCM": -38.1}, "energy_without_thermal_terms_by_ωB97M-V_kJ_per_mol": -124.0, "centre": "Si3", "centre's_charge": 1.83, "centre's_neighbours": [{"atoms": "Si3–N2", "group": "NH₂(B), which leaves", "length_ang": 4.017, "bond_order": 0, "charge": -0.78, "hydrogen_bonds_accepted": 0}, {"atoms": "Si3–N4", "group": "NH₂", "length_ang": 1.764, "bond_order": 0.71, "charge": -1.0, "hydrogen_bonds_accepted": 1}, {"atoms": "Si3–N5", "group": "NH₂", "length_ang": 1.758, "bond_order": 0.73, "charge": -1.0, "hydrogen_bonds_accepted": 1}, {"atoms": "Si3–N6", "group": "NH₂", "length_ang": 1.761, "bond_order": 0.72, "charge": -1.01, "hydrogen_bonds_accepted": 1}, {"atoms": "Si3–F7", "group": "F", "length_ang": 1.74, "bond_order": 0.46, "charge": -0.68, "hydrogen_bonds_accepted": 0}, {"atoms": "Si3–F8", "group": "F", "length_ang": 1.76, "bond_order": 0.43, "charge": -0.66, "hydrogen_bonds_accepted": 1}]}], "other_minima": [{"point": "intermediate 2", "what": "an adduct", "molecules": "BSiH₁₀N₄F + F⁻ + 3 H₂O", "free_energy_at_25_C_kJ_per_mol": {"ωB97M-V": -10.3, "PBE0-D3(BJ)": -13.1, "r²SCAN-D4": -21.2, "LC-ωPBE-D3(BJ)": -8.0, "ωB97M-V in C-PCM": -2.4}, "energy_without_thermal_terms_by_ωB97M-V_kJ_per_mol": -104.9, "centre": "Si3", "centre's_charge": 1.79, "centre's_neighbours": [{"atoms": "Si3–N2", "group": "NH(B), which leaves", "length_ang": 1.78, "bond_order": 0.65, "charge": -0.94, "hydrogen_bonds_accepted": 0}, {"atoms": "Si3–N4", "group": "NH₂", "length_ang": 1.748, "bond_order": 0.76, "charge": -1.01, "hydrogen_bonds_accepted": 1, "angle_from_the_leaving_atom": 118}, {"atoms": "Si3–N5", "group": "NH₂", "length_ang": 1.748, "bond_order": 0.76, "charge": -1.01, "hydrogen_bonds_accepted": 1, "angle_from_the_leaving_atom": 119}, {"atoms": "Si3–N6", "group": "NH₃", "length_ang": 1.984, "bond_order": 0.43, "charge": -0.77, "hydrogen_bonds_accepted": 0, "angle_from_the_leaving_atom": 92}, {"atoms": "Si3–F7", "group": "F", "length_ang": 1.725, "bond_order": 0.48, "charge": -0.66, "hydrogen_bonds_accepted": 0, "angle_from_the_leaving_atom": 91}]}], "net_reaction": {"about": "That bond's reaction with the neutral reagent, between separate molecules in the continuum with no explicit water, each at 1 mol/L but for water, which is pure. Against eight measured equilibria, ωB97M-V's net reactions are 28 kJ/mol (109%) too favourable for the four in which HF replaces a borate's OH, and 6 (47%) off on average for the rest. Against the NBS tables (Wagman et al., J. Phys. Chem. Ref. Data 11, Suppl. 2, 1982), ωB97M-V in SMD hydrates a lone HF 14 kJ/mol (43%) too weakly, and a water 4 kJ/mol (16%) too strongly, which by itself makes the side with HF too high.", "smiles": "BN[Si](N)(N)N + F >> BN + N[Si](N)(N)F", "free_energy_at_25_C_kJ_per_mol": {"ωB97M-V": -103.5, "PBE0-D3(BJ)": -99.4, "r²SCAN-D4": -107.2, "LC-ωPBE-D3(BJ)": -101.6, "CCSD(T)": -100.2, "ωB97M-V in C-PCM": -104.1}, "energy_without_thermal_terms_by_ωB97M-V_kJ_per_mol": -95.3}, "other_saddles_or_held_points": {"about": "These are the structures' own B3LYP-D4 energies, with no thermal terms, above the reactants' complex. None is on the paths above.", "list": [{"between": ["the reactants' complex", "intermediate 2"], "is_a_saddle": true, "energy_kJ_per_mol": 25.6, "changing_bonds_ang": ["Si–F 2.46"]}, {"between": ["intermediate 2", "an adduct"], "is_a_saddle": true, "energy_kJ_per_mol": 51.6, "changing_bonds_ang": ["Si–F 2.57"]}, {"between": ["intermediate 2", "intermediate 1"], "is_a_saddle": true, "energy_kJ_per_mol": 82.8, "changing_bonds_ang": ["N–H 2.10", "F–H 0.95"]}, {"between": ["the products' complex", "intermediate 2"], "is_a_saddle": true, "energy_kJ_per_mol": 82.8, "changing_bonds_ang": ["N–Si 2.01", "N–H 1.18", "O–H 1.36"]}, {"between": ["the products' complex", "an adduct"], "is_a_saddle": true, "energy_kJ_per_mol": 101.4, "changing_bonds_ang": ["N–Si 2.63", "N–H 1.68", "O–H 1.02"]}, {"between": ["the products' complex", "an adduct"], "is_a_saddle": true, "energy_kJ_per_mol": 108.9, "changing_bonds_ang": ["N–Si 2.76", "N–H 1.52", "N–H 1.07", "O–H 1.06"]}]}, "starts_in_the_search": 7898, "series": ["Si(NH₂)₃ bound to N, in which what changes is the group that leaves", "Si(NH₂)₃–NHBH₂ with each etchant"], "structures_ang": {"the separate cluster": ["B -1.792 -0.699 -1.398", "N -0.487 -0.235 -1.204", "Si 0.379 0.171 0.274", "N 2.017 0.175 -0.251", "N -0.221 -0.926 1.448", "N 0.152 1.717 0.974", "H -2.210 -0.870 -2.523", "H -2.507 -0.931 -0.450", "H 0.040 -0.042 -2.057", "H 2.358 -0.573 -0.852", "H 2.746 0.465 0.398", "H -0.386 -1.901 1.210", "H 0.069 -0.834 2.419", "H 0.546 2.546 0.536", "H -0.705 1.938 1.475"], "the reactants' complex": ["B 2.408 -1.891 -0.249", "N 1.666 -1.017 -1.062", "Si 0.722 0.378 -0.639", "N -0.623 0.415 -1.653", "N 1.452 1.923 -0.654", "N 0.309 0.124 1.102", "F -1.569 1.832 1.855", "F -1.157 -2.049 1.300", "O -3.151 -0.263 1.394", "O -1.071 -3.120 -1.058", "O -0.771 3.697 0.201", "H 3.056 -2.774 -0.757", "H 2.392 -1.757 0.951", "H 1.745 -1.176 -2.069", "H -1.099 -0.439 -1.937", "H -1.233 1.227 -1.699", "H 1.753 2.295 -1.556", "H 2.157 2.137 0.052", "H 1.119 0.128 1.732", "H -0.376 0.864 1.446", "H -0.201 -0.804 1.233", "H -2.467 -0.975 1.355", "H -2.624 0.556 1.569", "H -1.102 -2.711 -0.147", "H -0.203 -2.864 -1.404", "H -1.139 3.042 0.853", "H 0.009 3.223 -0.158"], "saddle 1": ["B 2.226 -2.077 -0.659", "N 1.010 -1.898 -0.007", "Si -0.263 -0.615 -0.105", "N 0.007 -0.107 -1.751", "N -1.597 -1.650 0.365", "N 0.398 0.455 1.113", "F -1.771 0.818 -0.177", "F -1.846 3.139 -0.054", "O 1.905 1.848 -0.863", "O 0.515 4.238 -1.078", "O -1.518 -1.858 3.158", "H 2.581 -1.317 -1.534", "H 2.949 -3.008 -0.361", "H 0.821 -2.587 0.723", "H 0.406 -0.799 -2.382", "H -0.753 0.386 -2.212", "H -2.531 -1.293 0.173", "H -1.536 -2.615 0.039", "H -0.241 1.088 1.588", "H 1.008 0.010 1.797", "H -1.789 2.112 -0.106", "H 1.548 1.531 0.006", "H 1.378 1.255 -1.453", "H 1.067 3.421 -1.030", "H -0.347 3.942 -0.728", "H -1.558 -1.798 2.161", "H -2.069 -2.623 3.379"], "intermediate 1": ["B 1.664 -2.203 0.567", "N 1.035 -1.496 -0.448", "Si -0.426 -0.387 -0.419", "N -0.075 0.333 -1.981", "N -1.624 -1.664 -0.248", "N 0.040 0.466 1.047", "F -1.944 0.812 -0.406", "F -1.803 3.193 -0.405", "O 1.608 2.735 0.920", "O 1.734 2.505 -1.869", "O -1.692 -2.365 2.463", "H 1.317 -2.069 1.724", "H 2.578 -2.966 0.321", "H 1.397 -1.696 -1.381", "H 0.453 -0.241 -2.638", "H -0.863 0.751 -2.472", "H -2.580 -1.435 -0.514", "H -1.366 -2.561 -0.657", "H 1.014 1.921 0.943", "H -0.739 0.823 1.598", "H -1.842 2.202 -0.403", "H 1.041 3.466 1.207", "H 0.641 -0.080 1.664", "H 1.769 2.706 -0.908", "H 1.095 1.744 -1.909", "H -1.677 -2.099 1.498", "H -0.754 -2.393 2.707"], "saddle 2": ["B 0.415 2.232 0.251", "N 0.556 0.876 0.668", "Si -0.187 -0.656 -0.372", "N 0.861 -0.209 -1.715", "N 0.422 -1.741 0.870", "N -1.801 0.012 -0.256", "F -0.786 -2.007 -1.285", "F -0.417 0.684 2.906", "O 3.127 -2.197 0.322", "O -2.765 -0.628 2.323", "O -0.479 1.780 -3.179", "H -0.678 2.656 -0.050", "H 1.365 2.980 0.222", "H 1.535 0.659 0.874", "H 1.048 -0.950 -2.390", "H 1.733 0.273 -1.504", "H 0.010 -2.673 0.866", "H 0.440 -1.397 1.829", "H -2.457 -0.309 -0.966", "H -1.889 1.021 -0.156", "H -0.004 0.794 1.843", "H 2.157 -2.031 0.504", "H 3.265 -1.854 -0.573", "H -2.527 -0.489 1.367", "H -2.001 -0.201 2.762", "H -0.925 2.311 -2.503", "H -0.017 1.064 -2.658"], "the products' complex": ["B -0.768 3.298 -1.879", "N -0.102 2.584 -0.894", "Si -0.088 -0.918 1.074", "N 0.009 -1.372 -0.628", "N 1.002 0.308 1.706", "N -1.309 -1.697 2.075", "F 1.070 -2.153 1.476", "F -1.240 0.338 0.636", "O -2.678 -3.530 0.473", "O 1.543 0.198 -2.317", "O 3.069 1.013 -0.073", "H -0.214 4.221 -2.433", "H -1.899 2.984 -2.179", "H 0.843 2.805 -0.592", "H 1.012 -0.378 -1.685", "H -0.854 -1.229 -1.153", "H 0.575 1.194 1.971", "H -0.517 1.803 -0.381", "H -0.959 -2.280 2.833", "H 2.335 0.777 0.559", "H -2.269 -3.464 -0.403", "H -2.177 -2.865 1.032", "H -2.050 -1.095 2.430", "H 1.022 1.016 -2.365", "H 1.616 -0.003 2.458", "H 0.341 -2.320 -0.800", "H 2.686 0.765 -0.942"], "intermediate 2": ["B -1.828 2.983 1.445", "N -1.330 2.555 0.213", "Si -0.421 1.147 -0.388", "N -1.315 -0.182 -1.088", "N 1.317 1.121 -0.200", "N -0.553 0.223 1.363", "F -0.264 1.879 -1.942", "F 1.834 -3.285 -0.630", "O 3.014 -0.989 -1.178", "O 0.723 -2.386 1.498", "O -0.067 -2.486 -2.274", "H -2.406 4.048 1.516", "H -1.699 2.326 2.451", "H -1.499 3.214 -0.547", "H -1.949 -0.717 -0.497", "H -1.783 0.031 -1.967", "H 1.710 1.110 0.739", "H 1.820 1.808 -0.760", "H -1.521 0.069 1.656", "H 2.598 -1.866 -0.975", "H -0.097 -0.711 1.337", "H -0.112 0.744 2.125", "H 2.358 -0.322 -0.861", "H 1.150 -2.770 0.673", "H 0.088 -3.055 1.791", "H 0.644 -2.817 -1.667", "H -0.412 -1.672 -1.833"]}, "run_times": ["search by a learned potential (OrbMol-v2) plus a model of solvation (27 atoms): 964 s on 32 vCPUs (AMD EPYC).", "convergence of saddles, with the descents to their ends, by B3LYP-D4 in C-PCM water, in PySCF, 13 runs (27 atoms): 471 to 2,032 s each on 8 vCPUs (AMD EPYC, Intel Xeon).", "relaxation of the lowest candidates by B3LYP-D4 in C-PCM water, in PySCF, 4 runs (27 atoms): 317 to 421 s each on 8 vCPUs (AMD EPYC).", "vibrations by B3LYP-D4 in C-PCM water, in PySCF, 7 runs (27 atoms): 695 to 858 s each on 16 vCPUs (AMD EPYC, Intel Xeon).", "def2-TZVPD single points in PySCF, in four functionals in SMD water, and in ωB97M-V also in C-PCM and a vacuum, 14 runs (2 to 27 atoms): 11 to 931 s each on 4 vCPUs (AMD EPYC, Intel Xeon).", "search by a learned potential (OrbMol-v2) plus a model of solvation, 3 runs (11 to 15 atoms): 122 to 333 s each on 16 vCPUs (AMD EPYC).", "relaxation of the lowest candidates by B3LYP-D4 in C-PCM water, in PySCF, 5 runs (2 to 15 atoms): 12 to 173 s each on 4 vCPUs (AMD EPYC).", "vibrations by B3LYP-D4 in C-PCM water, in PySCF, 5 runs (2 to 15 atoms): 7 to 346 s each on 4 vCPUs (AMD EPYC).", "search by a learned potential (OrbMol-v2) plus a model of solvation, 2 runs (2 to 6 atoms): 11 to 15 s each on 4 vCPUs (AMD EPYC, Intel Xeon)."]}